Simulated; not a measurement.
{"formula": "Mg2RuH6", "space_group": "Fm-3m", "property": "Mössbauer parameters", "of": {"nucleus": "99Ru"}, "method": {"name": "r²SCAN", "program": "dft", "known_error": "In our tests its isomer shifts missed 11 measured ones by 0.06 mm/s on average, of a range of 1.9."}, "notes": ["The parameters are for atoms at rest. Velocities are for the γ ray of 89.4 keV.", "The isomer shift is against Ru metal, from the density at the nucleus by a straight line that is fitted to the measured shifts of 11 sites. Four of those are complex ions, which we calculated in salts of our own choice.", "The remaining notes are on the crystal's structure and ground state.", "The gap in r²SCAN is typically 20 to 30% too narrow, by our tests."], "structure": {"cell": {"a": 6.605}, "sites": [["Mg", "8c", 0.25, 0.25, 0.25], ["Ru", "4a", 0, 0, 0], ["H", "24e", 0.2526, 0, 0]], "relaxed_in": "r²SCAN", "starting_structure": "a calculated one from the Materials Project"}, "values": {"sites": {"Ru": {"isomer_shift_mm_per_s": -0.08, "quadrupole_coupling_mm_per_s": 0}}}, "ground_state": {"method": "r²SCAN", "program": "dft", "energy_above_hull_meV_per_atom": 0, "magnetic_order": "none"}, "notes_on_the_results": {"notes": ["By Löwdin's projections, Ru's d orbitals hold 7.86 electrons. These counts move charge from anions to cations, so they compare only between sites with like neighbours, and to about 0.03 electron."]}, "run_times": {"this_property": ["r²SCAN single point with electric field gradients (9 atoms, 8×8×8 k-mesh): 4 s on 4 vCPUs (AMD EPYC).", "r²SCAN single point (9 atoms, 8×8×8 k-mesh): 3 s on 4 vCPUs (AMD EPYC).", "Together these used 28 vCPU-seconds."]}}